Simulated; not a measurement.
{"material": "amorphous Ta₆₅Al₂₇Hf₈ oxide", "nominal_atomic_percent": {"Al": 8.46, "Hf": 2.51, "O": 68.65, "Ta": 20.38}, "how_its_cells_were_made": "The learned potential PET-MAD-S 1.6 cooled 6 melts of about 100 atoms (starting temperature 3900 to 4400 K) at 87 to 96 K/ps, with its pressure corrected to DFT's, to 45% of their starting temperature, and then to 300 K in a few ps. VASP, in r²SCAN+rVV10 without spin, then relaxed each glass's atoms and volume at 0 K. Springs kept the hot anions from pairing. So fast a quench leaves more disorder than a real glass has, and the composition may really crystallise or unmix.", "cell": "Number 2 of 6. One cell's values scatter about the glass's.", "atoms_in_the_cell": {"Al": 9, "Hf": 2, "O": 70, "Ta": 21}, "structure": {"method": "A learned potential's quench, last relaxed in r²SCAN+rVV10 by our DFT code.", "cubic_cell_side_angstrom": 10.882, "positions_angstrom": {"Al": [[7.23, 3.65, 10.37], [6.56, 1.16, 4.01], [5.93, 7.08, 6.62], [8.73, 9.32, 2.46], [10.27, 4.72, 4.31], [10.22, 10.32, 0.32], [4.29, 9.97, 6.5], [8.03, 4.59, 6.35], [5.6, 3.84, 5.41]], "Hf": [[3.67, 7.19, 0.73], [1.58, 1.93, 1.5]], "O": [[0.44, 7.84, 5.93], [4.24, 9.38, 8.29], [0.23, 3.74, 5.55], [10.34, 2.89, 9.28], [6.44, 5.36, 6.45], [7.17, 10.71, 4.87], [2.34, 1.56, 10.5], [1.05, 8.75, 3.44], [5.79, 10.5, 10.7], [8.86, 5.5, 5.08], [7.85, 0.77, 7.35], [5.78, 6.8, 4.41], [7.65, 7.78, 5.98], [0.36, 5.24, 9.33], [7.71, 1.87, 2.84], [2.61, 0.03, 2.8], [1.85, 8.07, 8.27], [0.71, 3.57, 0.88], [6.1, 7.07, 8.56], [1.5, 5.52, 7.0], [5.28, 2.14, 4.66], [3.25, 2.54, 2.39], [8.16, 7.8, 10.4], [9.55, 7.99, 3.74], [2.5, 0.25, 8.09], [3.52, 9.03, 10.61], [8.18, 5.92, 2.69], [2.89, 8.99, 5.91], [8.21, 10.63, 1.3], [9.26, 9.66, 6.27], [6.49, 4.16, 3.75], [6.97, 9.52, 8.45], [0.83, 9.92, 10.29], [10.68, 0.83, 1.4], [8.73, 3.37, 0.66], [10.18, 6.01, 0.92], [10.04, 8.83, 1.34], [7.54, 2.48, 9.0], [8.43, 5.05, 9.76], [4.86, 3.38, 7.08], [2.55, 1.91, 5.22], [1.7, 7.28, 1.2], [4.09, 4.55, 4.74], [5.49, 0.4, 6.86], [9.36, 0.13, 9.81], [9.39, 4.32, 7.38], [4.12, 10.56, 4.73], [0.68, 2.05, 3.43], [4.03, 5.66, 1.99], [3.04, 3.93, 8.95], [6.39, 2.39, 0.51], [4.1, 6.49, 7.0], [3.69, 6.24, 9.84], [4.78, 1.73, 9.01], [10.55, 1.13, 7.26], [3.9, 8.25, 2.7], [7.27, 8.51, 2.97], [1.51, 2.65, 7.45], [0.34, 5.88, 3.42], [5.91, 4.53, 9.37], [2.69, 6.97, 4.61], [5.6, 8.81, 6.25], [9.67, 1.63, 4.96], [6.78, 5.01, 0.8], [5.63, 7.61, 0.14], [9.58, 10.47, 3.53], [5.48, 0.57, 2.65], [9.45, 3.63, 3.15], [0.87, 10.73, 5.22], [7.17, 3.02, 6.16]], "Ta": [[7.66, 4.15, 2.34], [10.24, 4.44, 10.77], [0.15, 7.23, 2.15], [5.59, 8.97, 9.55], [2.86, 9.26, 3.84], [6.16, 1.99, 7.62], [9.26, 1.42, 8.55], [2.3, 9.58, 9.25], [3.67, 1.43, 3.83], [2.12, 7.22, 6.53], [6.57, 0.68, 1.13], [7.13, 6.41, 10.19], [4.15, 6.09, 3.79], [10.54, 9.31, 4.98], [7.73, 7.11, 4.13], [7.32, 9.83, 6.51], [0.31, 4.19, 7.75], [2.94, 2.01, 8.84], [4.4, 5.17, 8.49], [9.72, 1.53, 3.11], [0.65, 1.8, 5.67]]}}, "density": {"method": "The volume that VASP's r²SCAN+rVV10 gave after the learned potential's quench.", "known_error": "It was 4% from the measured density (root mean square) in 45 oxide glasses and dense films.", "g_per_cm3": 7.11}, "thermal_conductivity": {"method": "Calculated by the harmonic theory of Allen and Feldman, in r²SCAN+rVV10 without spin, by our plane-wave PAW DFT code. That relaxed the cell's atoms again at its volume, to 0.003 eV/Å, and found its force constants by perturbation theory, at 500 eV and Γ. They were interpolated to 4×4×4 wavevectors, with the long-ranged forces of the Born charges. A mode's diffusivity sums its couplings to the others by the heat flux, and we gave that sum's delta function a Gaussian's standard deviation of 1.2 meV, which is four spacings of the lower half of the modes. The modes have Bose–Einstein statistics, and the structure is frozen at every temperature. Anharmonicity, the long free paths of sound waves, any electrons' heat and a film's interfaces are left out.", "known_error": "It usually reads low, and it failed its check on films. For about 55 bulk oxide glasses at room temperature, it gave a median 0.8 of the measured value, and 0.65 to 1.1 for eight in ten. About a quarter of those were measured as diffusivities, which we multiplied by our own heat capacities. For 19 oxide and nitride films the median was 0.8 too, but that range was 0.5 to 1.6, and it predicted the changes between one laboratory's films no better than assuming none. In–Zn and In–Ga–Zn oxides read 0.45 to 0.75, and no oxide of Hf or Zr could be checked. Other temperatures are nearly unchecked, and the cold values can be much lower still, as Si₃N₄'s was at 100 K.", "at_300_k_w_per_m_k": 0.711, "along_x_y_and_z_at_300_k_w_per_m_k": [0.669, 0.723, 0.741], "by_temperature_w_per_m_k": {"100 K": 0.342, "150 K": 0.475, "200 K": 0.576, "250 K": 0.653, "300 K": 0.711, "400 K": 0.789, "500 K": 0.835, "600 K": 0.863}}, "dielectric_response": {"method": "Perturbation theory in r²SCAN+rVV10 by our DFT code, on a shifted 2×2×2 mesh, with the ions' part from the harmonic modes at Γ. One soft mode can dominate that part in a cell.", "known_error": "These weren't themselves checked against measurements. In 356 oxide cells both constants were a median 2% above those of a method in VASP, whose static constant erred by about 25% against measured oxides. That one was 1.6 to 1.8 times too high for five of nine films with much La or Zr, and only 0.4 to 0.6 of the four highest measured constants, those of Nb₂O₅, SrTa₂O₆, LaLuO₃ and a bismuth borate.", "electronic_dielectric_constant": 4.05, "static_dielectric_constant": 17.4, "mean_born_charges_e": {"Al": 3.24, "Hf": 5.66, "O": -2.33, "Ta": 5.85}}, "run_times": ["r²SCAN+rVV10 relaxation, perturbation theory with a field and Allen–Feldman sums in our DFT code (102 atoms): 625 s on 16 vCPUs (AMD EPYC)."]}